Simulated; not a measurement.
{"formula": "LiCrO2", "space_group": "R-3m", "property": "lattice thermal conductivity", "of": {"temperature_K": 300}, "method": {"name": "the phonons' Boltzmann equation with three-phonon, four-phonon and isotope scattering but none by spins, and wave-like tunnelling between branches, on forces from r²SCAN+U", "program": "The DFT code, phono3py 4.13 and FourPhonon 1.3, with our own scripts for the force constants", "known_error": "In our test of r²SCAN near 300 K on 44 crystals that are bonded in three dimensions, it lay typically 13% above single crystals' measured values and 50% above polycrystals', and one in ten was off by a factor of 2. None of those was a metal or a magnet, or held hydrogen."}, "notes": ["The conductivity is a mean over directions, for the perfect lattice as it is at 0 K, whether or not that survives to this temperature.", "The force constants were fitted to the forces in 40 randomly displaced supercells, with Born charges found by perturbation theory with PBEsol+U, on the crystal as relaxed in that, with a U of 2.8 eV on Cr.", "The strongest bonds set the cubic forces' share, which says little of a loosely held atom.", "The carriers' medians are weighted by the heat that each mode carries, and that of the free path needn't be the product of the other two. These medians follow whichever modes still carry the heat, so more scattering can raise them.", "The carriers' speed along a direction is only its part that way, and the figures that name no direction are of the mean.", "Branches are counted from the lowest at each wavevector.", "The phonons' mesh has 3,249 wavevectors, and a listed mode's share of the heat is that of all its equivalent wavevectors together. The modes nearest Γ also stand for the longer waves that the mesh misses, so their shares, and those of the lowest frequencies, depend on the mesh. The four-phonon rates are sampled at random, so the lifetime and share of a mode that is scattered mostly that way can be far off.", "Tunnelling between branches is in the conductivity, and is left out of the shares of the heat and of the medians.", "The grains' walls are taken to scatter every phonon. The values by axis within one grain include tunnelling.", "The crystal is taken as perfectly ordered, and any mixing of its elements on one kind of site, as in a solid solution, would usually lower the conductivity, and greatly if their masses differ widely.", "The heat capacity and the diffusivity too are the vibrations' alone.", "Wavevectors q are in the reciprocal axes of the conventional cell.", "The remaining notes are on the crystal's structure and ground state.", "In our tests on oxides, the gap in r²SCAN with a U missed measured ones by 0.5 eV on average, and was about as often too wide as too narrow.", "r²SCAN+U can choose the wrong magnetic order, or give one to a crystal that really has none."], "caution": "The crystal's structure or ground state is in some doubt; see the notes after the results.", "values": {"conductivity_W_per_m_K": 15, "conductivity_by_axis_W_per_m_K": {"a": 20, "b": 20, "c": 5.4}, "isotopically_pure_conductivity_W_per_m_K": 16, "conductivity_in_100_nm_grains_W_per_m_K": 12, "conductivity_by_axis_within_one_100_nm_grain_W_per_m_K": {"a": 16, "b": 16, "c": 4.3}, "frequency_below_which_heat_is_carried_in_100_nm_grains_cm-1": {"50%": 189, "90%": 333}, "percent_of_heat_by_the_lowest_three_branches_in_100_nm_grains": 77, "lattice_thermal_diffusivity_mm2_per_s": 4.4, "isochoric_heat_capacity_MJ_per_m3_K": 3.48, "heat_carriers": {"median_free_path_nm": 18, "median_speed_km_per_s": 4.7, "median_lifetime_ps": 3.5, "percent_of_heat_capacity_that_carries_half_the_heat": 3.1}, "heat_carriers_along_the_best_direction": {"median_speed_km_per_s": 4.0, "median_lifetime_ps": 3.5, "percent_of_heat_capacity_that_carries_half_the_heat": 2.0}, "heat_carriers_along_the_worst_direction": {"median_speed_km_per_s": 2.6, "median_lifetime_ps": 3.8, "percent_of_heat_capacity_that_carries_half_the_heat": 0.87}, "frequency_below_which_heat_is_carried_cm-1": {"50%": 173, "90%": 312}, "percent_of_heat_by_frequency_cm-1": {"0 to 50": 7, "50 to 100": 17, "100 to 150": 17, "150 to 200": 21, "200 to 250": 15, "250 to 300": 12, "300 to 350": 5, "350 to 400": 0, "400 to 450": 0, "450 to 500": 2, "over 500": 5}, "percent_of_heat_by_branch": {"1": 17, "2": 40, "3": 23, "4": 11, "5": 1, "6": 0, "7 to 12": 7}, "modes_that_carry_the_most_heat": [{"branch": 3, "at": "q = (1/19, 0, 0)", "equivalent_wavevectors": 6, "frequency_cm-1": 61, "speed_km_per_s": 8.7, "lifetime_ps": 19, "percent_of_heat": 3.5}, {"branch": 2, "at": "q = (1/19, 0, 0)", "equivalent_wavevectors": 6, "frequency_cm-1": 39, "speed_km_per_s": 5.6, "lifetime_ps": 24, "percent_of_heat": 1.9}, {"branch": 1, "at": "q = (1/19, 0, 1/3)", "equivalent_wavevectors": 6, "frequency_cm-1": 42, "speed_km_per_s": 5.5, "lifetime_ps": 18, "percent_of_heat": 1.3}, {"branch": 2, "at": "q = (1/19, 0, 1/3)", "equivalent_wavevectors": 6, "frequency_cm-1": 47, "speed_km_per_s": 5.0, "lifetime_ps": 22, "percent_of_heat": 1.3}, {"branch": 2, "at": "q = (2/19, 0, 1/3)", "equivalent_wavevectors": 6, "frequency_cm-1": 80, "speed_km_per_s": 5.3, "lifetime_ps": 26, "percent_of_heat": 1.3}, {"branch": 3, "at": "q = (2/19, 1/19, 0)", "equivalent_wavevectors": 12, "frequency_cm-1": 159, "speed_km_per_s": 8.1, "lifetime_ps": 5.1, "percent_of_heat": 1.1}, {"branch": 2, "at": "q = (1/19, 1/19, 2/3)", "equivalent_wavevectors": 12, "frequency_cm-1": 88, "speed_km_per_s": 4.9, "lifetime_ps": 13, "percent_of_heat": 1.1}, {"branch": 3, "at": "q = (1/19, 2/19, 1/3)", "equivalent_wavevectors": 12, "frequency_cm-1": 164, "speed_km_per_s": 8.1, "lifetime_ps": 5.1, "percent_of_heat": 1.1}], "heat_capacity_weighted_anharmonic_linewidth_percent_of_frequency": 2.3, "cubic_forces_at_classical_thermal_displacements_percent_of_harmonic": 15, "four_phonon_percent_of_heat_carrying_phonons_scattering": 21, "tunnelling_percent_of_conductivity": 2}, "structure": {"cell": {"a": 2.9, "c": 14.382}, "sites": [["Li", "3a", 0, 0, 0], ["Cr", "3b", 0, 0, 0.5], ["O", "6c", 0, 0, 0.2424]], "relaxed_in": "r²SCAN+U (U = 1 eV on Cr)", "starting_structure": "a measured one from the Crystallography Open Database"}, "ground_state": {"method": "r²SCAN+U", "program": "dft", "energy_above_hull_meV_per_atom": 0, "magnetic_order": "antiferromagnetic"}, "notes_on_the_results": {"notes": ["The forces are those of the antiferromagnetic state that was calculated, at 0 K. Its spins then have less symmetry than the crystal, so the fit averages the force constants over their domains, and misses the harmonic forces by 5.4%. Heat that the spins carry is left out, and so is their scattering of phonons. That scattering would lower the lattice's part, above all where the spins are disordered. In our test at 300 K, MnF₂, MnO and MnTe, and NiO and Fe₂O₃ with a U, came out at 0.7 to 1.4 times their measured conductivities, but Cr₂O₃ at 3.4 times.", "The conductivity would be 40% higher without four-phonon scattering, and 3% lower in the relaxation-time approximation.", "Our own correction for the longest sound waves, which phono3py's mesh samples poorly, gives 6% of the conductivity.", "By the fitted force constants, the lowest optical mode at Γ is 217 cm⁻¹, moving the atoms mostly perpendicular to c, with 92% of its kinetic energy on Li; and the lowest mode of the waves that double the cell, at q = (0, 0, 3/2), is 73 cm⁻¹, moving the atoms mostly perpendicular to c, with 65% of its kinetic energy on Cr and 35% on O. A mode can be low because its atoms are heavy, so these shares needn't show which atom is held most loosely.", "A separate calculation of its harmonic spectrum, by frozen waves, found no imaginary mode at its own wavevectors.", "The remaining notes are on the crystal's structure and ground state.", "A non-collinear magnetic order, of which none was calculated, is likely to be lower.", "In its magnetic order, a distortion strains the crystal by up to 0.3% and shifts atoms by up to 0.02 Å, which is averaged out in the structure that is given."]}, "run_times": {"this_property": ["Drawing of randomly displaced supercells: 2 s on 4 vCPUs (AMD EPYC).", "r²SCAN+U single point, 44 runs (spin-polarised): from 10 s (64 atoms, 6 k-points) to 35 s (64 atoms, 12 k-points) on 16 vCPUs, summing to 14 min.", "PBEsol+U single point (16 atoms, 60 k-points, spin-polarised): 7 s on 4 vCPUs (AMD EPYC).", "PBEsol+U single point (16 atoms, 300 k-points, spin-polarised): 10 s on 16 vCPUs (AMD EPYC).", "PBEsol+U relaxation (16 atoms, 60 k-points, spin-polarised, 7 steps): 11 s on 16 vCPUs (AMD EPYC).", "PBEsol+U single point with band energies, 3 runs (16 atoms, 300 k-points, spin-polarised): from 10 s (bands at 36 k-points) to 14 s (bands at 122 k-points) on 16 vCPUs (AMD EPYC), summing to 34 s.", "PBEsol+U DFPT permittivity and Born charges with their ground state (16 atoms, 60 k-points, further k-points of its own for the field's response, spin-polarised): 16 s on 16 vCPUs (AMD EPYC).", "phono3py and FourPhonon, phonon Boltzmann transport with three-phonon scattering and randomly sampled four-phonon processes, after a fit of force constants to given forces (4 atoms, 3,249 three-phonon q-points): 2.3 min on 16 vCPUs (AMD EPYC).", "Together these used 4.6 vCPU-hours."]}}